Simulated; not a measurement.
{"formula": "Sc3GaTe2", "space_group": "C2/m", "property": "plasma frequency and Fermi velocity", "method": {"name": "r²SCAN", "program": "The DFT code and BoltzTraP2 26.3.1", "known_error": "In our tests on 28 metals, its plasma frequencies missed the measured ones by 13% in the median and were mostly too high, most of all in the magnets Fe and FeSn, at 1.7 and 2.6 times the measured."}, "notes": ["BoltzTraP2 interpolated the bands from 595 irreducible k-points. The sums over the Fermi surface are at 300 K, without spin–orbit coupling. The plasma frequency is Drude's, unscreened. All electrons are taken to have one mean free path λ, which isn't calculated. Correlations that make electrons heavier are left out."], "structure": {"cell": {"a": 7.053, "b": 12.223, "c": 7.164, "beta": 109.22}, "sites": [["Sc", "4i", 0.2794, 0, 0.7776], ["Sc", "8j", 0.2474, 0.3235, 0.7733], ["Ga", "4g", 0, 0.3322, 0], ["Te", "2a", 0, 0, 0], ["Te", "2d", 0, 0.5, 0.5], ["Te", "4h", 0, 0.1606, 0.5]], "relaxed_in": "r²SCAN", "starting_structure": "a calculated one from the Alexandria database"}, "values": {"plasma_frequency_eV": 2.02, "rms_fermi_velocity_1e5_m_per_s": 4.39, "resistivity_times_mean_free_path_1e-16_ohm_m2": 54.7, "lowest_plasma_frequency_eV": 1.87, "highest_plasma_frequency_eV": 2.11, "resistivity_times_mean_free_path_along_best_axis_1e-16_ohm_m2": 48.9, "resistivity_times_mean_free_path_along_worst_axis_1e-16_ohm_m2": 64.4}, "ground_state": {"method": "r²SCAN", "program": "dft", "energy_above_hull_meV_per_atom": 48, "magnetic_order": "none"}, "notes_on_the_results": {"notes": ["The plasma frequency is 2.11 eV at 10° from a, 2.07 along b and 1.87 at 10° from the normal to the ab plane, with a root mean square of 2.02. On their own k-mesh, these sums have 0.20 states per eV and atom at the Fermi level.", "The resistivity times λ is 48.9 × 10⁻¹⁶ Ω m² at 11° from a, 53.0 along b and 64.4 at 11° from the normal to the ab plane, with a harmonic mean of 54.7."]}, "run_times": {"this_property": ["r²SCAN single point with band energies, 5 runs (12 atoms, 180 k-points): from 9 s (bands at 88 k-points) to 46 s (bands at 222 k-points) on 16 vCPUs, summing to 2.4 min.", "BoltzTraP2, band interpolation and Boltzmann transport, 3 runs (12 atoms, 7 bands): from 3 s (88 irreducible k-points) to 4 s (595 irreducible k-points) on 4 vCPUs (Intel Xeon), summing to 10 s.", "Together these used 38 vCPU-minutes."]}}